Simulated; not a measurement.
{"formula": "Hf0.233Zr0.767S3", "space_group": "P2_1/m", "property": "random alloy", "of": {"alloy": "Hf1-xZrxS3", "x": 0.767}, "method": {"name": "r²SCAN+rVV10 on a special quasirandom cell of 120 atoms, at 0 K and without the entropy of mixing; the gap is HSE06's without spin–orbit coupling, self-consistent on one k-point, plus what a dense mesh adds in the end members, and with degenerate band edges averaged", "program": "The DFT code, and icet 4.0 for the arrangement", "known_error": "In our tests on 150 semiconductors to which it gave 1 to 4 eV, HSE06 missed the measured gap by 0.3 eV on average, and was up to about 1 eV too narrow in ionic ones; in 15 alloys, mostly of tetrahedral semiconductors, its bowing was 0.2 eV off on average."}, "notes": ["The distances are means over each shared site's 8 nearest atoms.", "Coordinates of k are in the reciprocal axes of the conventional cell."], "values": {"band_gap_eV": 1.97, "band_gap_with_spin_orbit_eV": 1.97, "gap_type": "indirect", "valence_top_at": "near k = (0.2, 0, −0.05)", "conduction_bottom_at": "zone-boundary point k = (0, 0, 0.5)", "least_direct_gap_eV": 2.05, "gaps_to_the_conduction_edge_at_other_points_eV": {"Γ": 2.02, "zone-boundary point k = (0.5, 0, 0)": 2.42}, "bowing_at_this_x_eV": 0.05, "end_members_gaps_in_this_structure_eV": {"HfS3": 1.97, "ZrS3": 1.98}, "mixing_energy_meV_per_atom": 0.1, "interaction_parameter_eV_per_shared_site": 0.002, "formation_energy_eV_per_atom": -1.428, "density_g_per_cm3": 4.14, "volume_Å3_per_atom": 20.81, "volume_above_vegards_law_percent": 0.0, "mean_nearest_neighbour_distances_Å": {"Hf–S": 2.62, "Zr–S": 2.64}}, "structure": {"cell": {"a": 5.138, "b": 3.627, "c": 9.01, "beta": 97.42}, "sites": [[{"Hf": 0.233, "Zr": 0.767}, "2e", 0.2152, 0.25, 0.3454], ["S", "2e", 0.0282, 0.25, 0.8282], ["S", "2e", 0.6256, 0.25, 0.8312], ["S", "2e", 0.7375, 0.25, 0.4459]], "relaxed_in": "r²SCAN+rVV10", "starting_structure": "one between the relaxed HfS3 and ZrS3, both begun in the structure of HfS3, which is a calculated one from the Materials Project"}, "ground_state": {"method": "r²SCAN+rVV10", "program": "dft", "energy_above_hull_meV_per_atom": 0}, "notes_on_the_results": {"notes": ["The structure is the supercell's average, in HfS3's symmetry, and the atoms lie up to 0.04 Å from its sites. A learned potential took the relaxation's first steps, and DFT finished it.", "The formation energy is relative to ω-Zr (lower in r²SCAN+rVV10 than its usual form), hcp Hf and orthorhombic S₈."]}, "run_times": {"this_property": ["r²SCAN+rVV10 single point, 2 runs (8 atoms): 5 s (40 k-points) and 16 s (60 k-points, spin-polarised) on 4 vCPUs.", "r²SCAN+rVV10 relaxation, 2 runs (8 atoms): 10 s (60 k-points, 7 steps) and 31 s (252 k-points, 4 steps) on 4 vCPUs (Intel Xeon).", "r²SCAN+rVV10 single point with band energies (8 atoms, 60 k-points, bands at 126 k-points): 14 s on 16 vCPUs (Intel Xeon).", "r²SCAN+rVV10 single point with band energies, 2 runs (8 atoms, 60 k-points): 8 s (bands at 32 k-points) and 17 s (bands at 11 k-points) on 4 vCPUs.", "r²SCAN+rVV10+SOC single point with band energies (8 atoms, 40 k-points, bands at 12 k-points): 23 s on 4 vCPUs (Intel Xeon Platinum 8488C).", "The learned potential PET-MAD, first guess at the structure, which DFT may not use (8 atoms): 11 s on 4 vCPUs (AMD EPYC).", "r²SCAN+rVV10 single point, 3 runs (8 atoms): from 5 s (120 k-points) to 7 s (60 k-points, spin-polarised) on 4 vCPUs (AMD EPYC), summing to 18 s.", "r²SCAN+rVV10 relaxation (8 atoms, 60 k-points, 8 steps): 9 s on 4 vCPUs (AMD EPYC).", "r²SCAN+rVV10 relaxation, 2 runs: 6 s (8 atoms, 210 k-points, 3 steps) and 85 s (120 atoms, 2×2×2 k-mesh, 7 steps) on 16 vCPUs (AMD EPYC).", "r²SCAN+rVV10 single point with band energies, 2 runs: 3 s (8 atoms, 60 k-points, bands at 125 k-points) and 47 s (120 atoms, 1 k-point, bands at 4 k-points) on 16 vCPUs.", "r²SCAN+rVV10 single point with band energies, 4 runs (8 atoms): from 3 s (60 k-points, bands at 10 k-points) to 4 s (60 k-points, bands at 38 k-points) on 4 vCPUs (AMD EPYC), summing to 13 s.", "The learned potential PET-MAD, relaxations of the shaken end members, with the choice of their supercell (120 atoms): 53 s on 4 vCPUs (AMD EPYC).", "HSE06 single point with band energies, 4 runs (8 atoms, bands at 5 k-points): from 10 s to 30 s (both of those: 15 k-points) on 16 vCPUs, summing to 77 s.", "icet and the learned potential PET-MAD, search for a special quasirandom structure, and its relaxation to start DFT from (120 atoms): 41 s on 4 vCPUs (AMD EPYC).", "r²SCAN+rVV10+SOC single point with band energies, 2 runs (8 atoms, 15 k-points, bands at 5 k-points): 5 to 7 s each on 4 vCPUs (AMD EPYC).", "HSE06 single point with unfolded bands (120 atoms, 1 k-point, bands at 4 k-points): 22 min on 32 vCPUs (AMD EPYC).", "Together these used 13 vCPU-hours.", "Of these, the runs added for a random alloy's supercell (methods run: r²SCAN+rVV10, a learned potential, HSE06, r²SCAN+rVV10+SOC) used 13 vCPU-hours.", "A calculation may also rest on runs that weren't added for it.", "Its runs, timed or not, include those on its pure end members."]}}